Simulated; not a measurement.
{"formula": "CeFe4P12", "space_group": "Im-3", "property": "relaxed structure and ground state", "method": {"name": "PBE0", "program": "dft", "in_general": "The crystal is relaxed with density functional theory in a plane-wave PAW code, using PBE0, a hybrid functional with a quarter of exact exchange, with spin. DFT starts from a learned potential's guess (PET-MAD or PET-OMat) where that lies near the starting structure, and from the starting structure too where the guess goes far. A few collinear magnetic orders are tried wherever a moment survives, and the relaxation keeps the starting symmetry unless such an order lowers it. All this is at 0 K, for perfectly ordered crystals, without zero-point energy, spin–orbit coupling, a Hubbard U or long-range dispersion forces. Here r²SCAN relaxes each crystal first and searches its magnetic orders. PBE0 then relaxes it again on a coarser k-mesh, and its energy is corrected to the usual mesh by the change that r²SCAN shows between the two. In HSE06, where we tested it, that leaves an error of about 2 meV per atom in an insulator, and up to 20 in a metal. Where both functionals give a crystal no moments and a gap of over 0.15 eV, and r²SCAN shows that the coarser mesh displaces its structure, that is corrected in the same way.", "caveats": ["Elemental Ce has several states of the f electrons in PBE0, and we haven't checked that the lowest is found. So a formation energy is less sure than usual."]}, "notes": ["Ce's 4f electrons are in the valence. Functionals often place such levels poorly, and we haven't tested PBE0 on them.", "PBE0 began from r²SCAN's result, and ran on a coarser k-mesh. Its energy is corrected to the usual mesh by the change that r²SCAN shows between the two, which in a metal leaves it uncertain by 5 to 20 meV per atom.", "Elemental Ce has several states of the f electrons in PBE0, and we haven't checked that the lowest is found. So a formation energy is less sure than usual."], "caution": "Some of these results are doubtful; see the notes after them.", "values": {"volume_Å3_per_atom": 13.56, "density_g_per_cm3": 5.3, "formation_energy_eV_per_atom": -0.474, "magnetic_order": "ferrimagnetic", "net_spin_moment_μB_per_formula_unit": 0.06, "largest_atomic_spin_moment_μB": 0.82}, "structure": {"cell": {"a": 7.724}, "sites": [["Ce", "2a", 0, 0, 0], ["Fe", "8c", 0.25, 0.25, 0.25], ["P", "24g", 0, 0.1498, 0.3537]], "relaxed_in": "PBE0", "starting_structure": "a calculated one from the Materials Project", "before_relaxation": {"space_group": "Im-3", "cell": {"a": 7.751}, "sites": [["Ce", "2a", 0, 0, 0], ["Fe", "8c", 0.25, 0.25, 0.25], ["P", "24g", 0, 0.1509, 0.3515]]}}, "notes_on_the_results": {"notes": ["Relaxed CeFe₄P₁₂: space group Im-3, 17 atoms in the primitive cell, 13.56 Å³ per atom, 5.30 g/cm³", "Neighbours: Ce has 12 P at 2.97 Å and 8 Fe at 3.34 Å [distorted CeP₁₂ icosahedron]. Fe has 6 P at 2.23 Å and 2 Ce at 3.34 Å [FeP₆ octahedron, angles 82 to 98°]. P has 2 Fe at 2.23 Å, 2 P at 2.26 and 2.31 Å and 1 Ce at 2.97 Å. The shortest Fe–Fe distance is 3.86 Å.", "Formation energy: −0.474 eV per atom, from double hcp Ce (space group P6_3/mmc, ferromagnetic in the lowest state that our search found in PBE0; PBE0 puts this form 16 meV per atom lower than fcc Ce), ferromagnetic bcc Fe (space group Im-3m) and black P (space group Cmce; measured enthalpies usually start from red P or else from white P, which lies higher).", "Magnetism: ferrimagnetic, with a net moment of 0.06 μB per formula unit (μ₀M = 0.003 T). The moments within atomic spheres, whose radii are about 0.4 of each atom's shortest bond and so grow with it, are Ce 0.82, Fe −0.20 μB. They are largely cancelled by an opposed spin that is spread over the other atoms and between them. r²SCAN gives smaller moments or none. These came from a start with parallel high spins in PBE0, which ended 10 meV per atom below its run from r²SCAN's state, before any atom moved. Opposed spins of that size weren't tried, so they may lie lower.", "r²SCAN had relaxed the crystal to 13.75 Å³ per atom.", "Band gap (PBE0): not settled. The run ends with no gap, but an unscreened hybrid keeps a slight overlap of bands that its start had, so a gap of a few tenths of an eV isn't ruled out."]}, "run_times": {"this_calculation": ["r²SCAN single point, 8 runs (17 atoms): from 11 s (32 k-points) to 94 s (6×6×6 k-mesh, spin-polarised) on 4 vCPUs, summing to 6.1 min.", "r²SCAN relaxation (17 atoms, 5×5×5 k-mesh, 4 steps): 13 s on 16 vCPUs (AMD EPYC).", "PBE0 single point, 3 runs (17 atoms, 32 k-points): from 55 s to 2.1 min (spin-polarised) on 16 vCPUs, summing to 4.6 min.", "PBEsol+U single point, 3 runs (17 atoms, 3×3×3 k-mesh, spin-polarised): 10 to 81 s each on 4 vCPUs (Intel Xeon), summing to 2.0 min.", "PBEsol+U search for the lowest filling of the orbitals (17 atoms, 3×3×3 k-mesh, spin-polarised, light settings): 27 s on 4 vCPUs (Intel Xeon).", "PBE0 relaxation, 2 runs (17 atoms, 32 k-points): 74 s (4 steps) and 5.0 min (spin-polarised, 5 steps) on 16 vCPUs (AMD EPYC).", "Together these used 3.5 vCPU-hours."]}}